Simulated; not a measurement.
{"formula": "V4Ge2CN", "space_group": "P-3m1", "property": "optical response and colour of a metal", "method": {"name": "r²SCAN", "program": "dft", "known_error": "In our tests on 21 metals, its reflectance near 633 nm missed the measured one by 4 percentage points in the median, but by 19 to 28 in copper, TiN and AuAl₂, and in an earlier test by 38 in VN."}, "notes": ["The spectrum is that of independent particles, without local fields or spin–orbit coupling. The free electrons' damping isn't calculated, but taken as 0.1 eV. The transitions between bands are smeared by 0.1 eV, and their lifetimes, which would smooth peaks and dips, are left out.", "A reflectance is a flat surface's at normal incidence, and the colour is that of its mirror reflection in daylight. They and ε are means over polarisations. The film is free-standing and has that mean ε, and the sunlight is AM1.5G. The sphere is far smaller than the wavelength, and a value for a range is a mean over photon energy. The dip is the lowest clear local minimum from 390 to 750 nm, and its place is only rough.", "These are the figures of the magnetic order that is given, and can change much with that order. The plasma energy and colour can be far off if the moments are false.", "The lowest plasmon is taken as the first energy at which ε₁ rises through zero with an ε₂ under 2, or under 5 if that zero is sharp. The strongest peak of energy loss can lie far higher. Over 8 eV ε₁ often grazes zero, so the plasmon can be many eV wide, and another zero could have counted. Its energy hasn't been tested against measurement."], "caution": "The crystal's structure or ground state is in some doubt; see the notes after the results.", "values": {"unscreened_plasma_energy_of_free_electrons_eV": 3.89, "least_unscreened_plasma_energy_over_polarisations_eV": 2.77, "polarisation_of_plasmon_and_onset": "across c", "lowest_plasmon_eV": 18.47, "interband_onset_eV": null, "reflectance_percent": {"450 nm": 46, "550 nm": 51, "633 nm": 54, "650 nm": 55}, "permittivity_at_633_nm": {"ε1": -2.7, "ε2": 19}, "dip_in_reflectance": {"wavelength_nm": 410, "reflectance_percent": 39}, "interband_ε2": {"0.5 eV": 76, "0.75 eV": 69, "1 eV": 38, "1.25 eV": 35, "1.5 eV": 26, "2 eV": 18, "3 eV": 11, "5 eV": 14}, "plasmonic_quality_−ε1/ε2_at_633_nm": 0.14, "colour_CIELAB": {"L*": 77, "a*": 1, "b*": 6, "C*": 6}, "sunlight_absorbed_by_an_opaque_piece_percent": 42, "daylight_through_a_10_nm_film_percent": 28, "width_of_hyperbolic_range_eV": 0.0, "absorption_of_a_small_sphere_in_water_um2_per_um3": {"400 to 700 nm": 16, "700 to 1350 nm": 5.2}, "mean_interband_ε2_from_800_to_2500_nm": 47}, "structure": {"cell": {"a": 2.999, "c": 12.129}, "sites": [["V", "2d", "1/3", "2/3", 0.0875], ["V", "2d", "1/3", "2/3", 0.4147], ["Ge", "2d", "1/3", "2/3", 0.7499], ["C", "1a", 0, 0, 0], ["N", "1b", 0, 0, 0.5]], "relaxed_in": "r²SCAN", "starting_structure": "a calculated one, made by putting other elements into a structure from the Materials Project or the Crystallography Open Database and relaxing it with the learned potential PET-OMat"}, "ground_state": {"method": "r²SCAN", "program": "dft", "energy_above_hull_meV_per_atom": 37, "magnetic_order": "antiferromagnetic"}, "notes_on_the_results": {"notes": ["The free electrons' plasma energy is 3.89 eV (4.3 across c and 2.8 along c). The plasmon is given for light polarised across c, where the crystal conducts best. That polarisation's ε₁ first rises through zero at 1.87 eV, but with an ε₂ of 16 that is too damped to count as a plasmon. The lowest zero that is sharp, or has little loss, is the plasmon at 18.47 eV.", "Up to 8 eV, the mean ε₂ of the transitions between bands has a local peak of 15 at 4.2 eV. For light polarised across c, the ε₂ of the transitions between bands is already over 1 at 0.3 eV, the lowest energy that is looked at, so no onset is given. A clear window, in which it stays under 1 just above the plasmon, is looked for only where the plasmon lies under 5 eV.", "At 633 nm, by axis, ε is 1.5 + 16i across c and −11 + 25i along c. Depending on the polarisation, it reflects 48% across c and 66% along c, a contrast of 18 points.", "Between 0.5 and 5 eV, a small sphere of it in water absorbs with its most prominent peak at 2.92 eV, where its cross-section for each volume is 22 μm² per μm³ and ε is −1.8 + 10i for the polarisation that absorbs most. By 5 eV that cross-section has risen further, to 32. The sphere's plasmon needs ε₁ near −3.5 and a small ε₂.", "From 1.88 eV to 3.02 eV, ε₁ is negative for one polarisation and positive for another, and that is the widest of several such stretches. But to count as hyperbolic it has to be larger in size than ε₂ in both, and no such range is 0.05 eV wide. Within that stretch it comes nearest at 2.84 eV, where ε is 3.5 + 12i across c and −3.1 + 12i along c.", "The remaining notes are on the crystal's structure and ground state.", "DFT often gives a metal weak moments that the real one lacks, so this one's may not be real."]}, "run_times": {"this_property": ["r²SCAN single point with independent-particle optics (8 atoms, 1,156 k-points, 52 empty bands, k·p interpolation between the k-points, spin-polarised): 12 min on 16 vCPUs (AMD EPYC)."]}}